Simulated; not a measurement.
{"formula": "TaPd3Pt4", "space_group": "I4/mmm", "property": "plasma frequency and Fermi velocity", "method": {"name": "r²SCAN", "program": "The DFT code and BoltzTraP2 26.3.1", "known_error": "In our tests on 28 metals, its plasma frequencies missed the measured ones by 13% in the median and were mostly too high, most of all in the magnets Fe and FeSn, at 1.7 and 2.6 times the measured."}, "notes": ["BoltzTraP2 interpolated the bands from 1066 irreducible k-points. The sums over the Fermi surface are at 300 K, without spin–orbit coupling. The plasma frequency is Drude's, unscreened. All electrons are taken to have one mean free path λ, which isn't calculated. Correlations that make electrons heavier are left out."], "values": {"plasma_frequency_eV": 3.82, "rms_fermi_velocity_1e5_m_per_s": 3.87, "resistivity_times_mean_free_path_1e-16_ohm_m2": 14.8, "lowest_plasma_frequency_eV": 2.72, "highest_plasma_frequency_eV": 4.27, "resistivity_times_mean_free_path_along_best_axis_1e-16_ohm_m2": 12.1, "resistivity_times_mean_free_path_along_worst_axis_1e-16_ohm_m2": 26.5}, "structure": {"cell": {"a": 3.951, "c": 15.697}, "sites": [["Ta", "2a", 0, 0, 0], ["Pd", "2b", 0, 0, 0.5], ["Pd", "4e", 0, 0, 0.2525], ["Pt", "8g", 0, 0.5, 0.1209]], "relaxed_in": "r²SCAN", "starting_structure": "a calculated one from the Alexandria database"}, "ground_state": {"method": "r²SCAN", "program": "dft", "energy_above_hull_meV_per_atom": 3, "magnetic_order": "none"}, "notes_on_the_results": {"notes": ["The plasma frequency is 4.27 eV in the ab plane and 2.72 along c, with a root mean square of 3.82. On their own k-mesh, these sums have 0.57 states per eV and atom at the Fermi level.", "The resistivity times λ is 12.1 × 10⁻¹⁶ Ω m² in the ab plane and 26.5 along c, with a harmonic mean of 14.8."]}, "run_times": {"this_property": ["r²SCAN single point with band energies, 2 runs (8 atoms, 400 k-points): 16 s (bands at 65 k-points) and 20 s (bands at 161 k-points) on 4 vCPUs (AMD EPYC).", "r²SCAN single point with band energies, 5 runs (8 atoms, 400 k-points): from 11 s (bands at 320 k-points) to 22 s (bands at 1,066 k-points) on 16 vCPUs (AMD EPYC), summing to 81 s.", "BoltzTraP2, band interpolation and Boltzmann transport, 4 runs (8 atoms, 8 bands): from 4 s (65 irreducible k-points) to 12 s (1,066 irreducible k-points) on 4 vCPUs (Intel Xeon), summing to 27 s.", "Together these used 26 vCPU-minutes."]}}